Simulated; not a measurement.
{"formula": "Y3CoGa3Ge2", "space_group": "P-62m", "property": "electric field gradients and quadrupole couplings", "method": {"name": "r²SCAN", "program": "dft", "known_error": "In our tests on 74 crystals, none a known magnet or with a U, 83 quadrupole couplings lay typically 10% from the measured ones, but small ones can be far off, and in four salts with nearly degenerate d orbitals Fe's Mössbauer splittings were mostly 1.6 to 3 times too large."}, "notes": ["The gradients are for atoms at rest. Vzz is the tensor's principal value of largest size. A coupling is the size of eQVzz/h, for the isotope's tabulated quadrupole moment Q (Stone, IAEA, INDC(NDS)-0833, 2021).", "The gradients are those of the magnetic state, whose order, uneven filling of the orbitals or slight distortion can give a site a gradient or an asymmetry that the structure's symmetry forbids. Where it makes a site's atoms differ, the largest is given. An NQR line leaves out the hyperfine field of that order, which would split it.", "The remaining notes are on the crystal's structure and ground state.", "r²SCAN puts the magnetic metals Cr, Fe and Co too low in energy beside many of their compounds, so one that has been made can seem unstable, most of all where that element is among its competing phases."], "caution": "Some of these results are doubtful; see the notes after them.", "structure": {"cell": {"a": 6.935, "c": 4.12}, "sites": [["Y", "3f", 0.3987, 0, 0], ["Co", "1a", 0, 0, 0], ["Ga", "3g", 0.7734, 0, 0.5], ["Ge", "2d", "1/3", "2/3", 0.5]], "relaxed_in": "r²SCAN", "starting_structure": "a calculated one from the Alexandria database"}, "values": {"sites": {"Y": {"Vzz_1e21_V_per_m2": -2.12, "asymmetry": 0.23}, "Co": {"Vzz_1e21_V_per_m2": 5.87, "asymmetry": 0.0, "isotope": "59Co", "quadrupole_coupling_size_MHz": 59.7, "highest_NQR_line_MHz": 12.8}, "Ga": {"Vzz_1e21_V_per_m2": -9.07, "asymmetry": 0.01, "Vzz_axis": "along c", "isotope": "69Ga", "quadrupole_coupling_size_MHz": 37.5, "highest_NQR_line_MHz": 18.8}, "Ge": {"Vzz_1e21_V_per_m2": -11.8, "asymmetry": 0.0, "isotope": "73Ge", "quadrupole_coupling_size_MHz": 55.9, "highest_NQR_line_MHz": 9.31}}}, "ground_state": {"method": "r²SCAN", "program": "dft", "energy_above_hull_meV_per_atom": 22, "magnetic_order": "antiferromagnetic", "kind_of_order_is_decided_in_this_method": false}, "notes_on_the_results": {"notes": ["By Löwdin's projections, Ga's p orbital along the axis of Vzz holds 0.94 electrons, and the two across it 0.68 each on average. These counts move charge from anions to cations, so they compare only between sites with like neighbours, and to about 0.03 electron. In our tests such counts followed large changes of a gradient, but not always those of about 10%.", "At Y, Co and Ge, a coarser mesh of k-points may change the gradient by up to a quarter, or by 0.04 × 10²¹ V/m² where it is small.", "The remaining notes are on the crystal's structure and ground state.", "The magnetic order is undecided, since the lowest states are too close to rank with confidence. DFT often gives a metal weak moments that the real one lacks, so this one's may not be real."]}, "run_times": {"this_property": ["r²SCAN single point with electric field gradients, 2 runs (18 atoms, spin-polarised): 45 s (294 k-points) and 64 s (648 k-points) on 16 vCPUs (AMD EPYC).", "r²SCAN single point (18 atoms, 294 k-points, spin-polarised): 50 s on 16 vCPUs (AMD EPYC).", "Together these used 42 vCPU-minutes."]}}